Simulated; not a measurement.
{"material": "amorphous B₇₆H₂₄ at 2.201 g/cm³", "family": "covalent amorphous films", "design": {"base": "B", "second": "H", "second_percent": 24, "third": null, "third_percent": 0, "fourth": null, "fourth_percent": 0, "packing": 102}, "nominal_atomic_percent": {"B": 76.0, "H": 24.0}, "method": "One cell of this glass, which learned potentials quenched from the melt and DFT then relaxed. One cell's values scatter about the glass's. Springs hindered gas molecules from forming while it was hot, and where there is Si they also hinder any O from bonding to C or H. The density is an input. So fast a quench leaves far more dangling bonds than a real film has, and the composition may really crystallise or unmix. VASP then calculated the cells in r²SCAN+rVV10 at one k-point, without spin. A cell counts as relaxed if no force is over 0.15 eV/Å. A learned potential proposes how the ions follow a strain or a field, and directions in which it slides are pinned. That can leave one cell's modulus a fifth too high. The moduli are Voigt's averages, an upper bound. Neighbours are counted within 0.4 Å of the sum of their covalent radii but not across four-membered rings, and their means are over the atoms other than hydrogen. The mean bond length averages each kind of bond's median, and leaves out bonds to hydrogen. The formation energy is from the elements' crystals and molecules, whose runs had their own cutoff and k-meshes, with no correction. The electrons' responses are plain r²SCAN's. The spectrum is of independent electrons on a finer mesh, with the empty bands raised by HSE06's shift. The index is at 633 nm, from ε∞ in a finite field, with that spectrum's dispersion. A defect's absorption can pull a cell's index below √ε∞.", "check_against_measurements": {"summary": "Against measurements on deposited films, at their measured densities, this method's mean error, and its root-mean-square error in a change, were: Young's modulus 15% high and 31% (9 cases, and 4 with no value); index 31% high and 76% (10 cases, and 7 with no value); dielectric constant κ 4% low and 23% (13 cases, and 1 with no value). Over amorphous materials of all sorts, they were 1% high and 2% for 50 bond lengths, and 1% high and 13% for 53 coordination numbers. The index did no better than predicting no change. No formation energy or thermal conductivity was compared.", "properties": {"Young's modulus": {"bar": "missed, with an error in a change of 31%, against a bar of 22% and 143% for predicting no change", "least_change_taken_as_resolved": "37%"}, "dielectric constant κ": {"bar": "missed, with an error in a change of 23%, against a bar of 15% and 40% for predicting no change", "least_change_taken_as_resolved": "27%"}, "mean bond length": {"bar": "missed, with an error in a change of 2.7% among films, against a bar of 2% and 22% for predicting no change", "least_change_taken_as_resolved": "4%"}, "mean coordination number": {"bar": "missed, with an error in a change of 13% (15% among films), against a bar of 10% and 69% for predicting no change", "least_change_taken_as_resolved": "17%"}}, "failed": {"refractive index": "an error in a change of 76%, against a bar of 3.5% and 18% for predicting no change"}}, "caution": "Some of these results are doubtful; see the notes after them.", "atoms_in_the_cell": {"B": 91, "H": 29}, "density_g_per_cm3": 2.201, "youngs_modulus_gpa": 274.426, "mean_coordination": 6.176, "mean_bond_length_angstrom": 1.752, "formation_energy_ev_per_atom": 0.133, "pressure_gpa": 13.835, "bulk_modulus_gpa": 177.551, "shear_modulus_gpa": 110.442, "failures": [], "structure_from_the_learned_potential": {"cubic_cell_side_angstrom": 9.143, "positions_angstrom": {"B": [[6.348, 0.299, 0.902], [3.463, 0.82, 7.298], [0.726, 5.219, 8.313], [1.476, 8.292, 5.44], [1.853, 1.79, 3.606], [2.516, 0.533, 5.942], [4.638, 5.994, 4.268], [4.952, 8.775, 1.763], [5.946, 3.678, 2.627], [8.308, 5.414, 9.094], [0.89, 0.51, 3.082], [1.964, 4.767, 3.565], [7.749, 1.418, 1.552], [7.799, 8.887, 7.438], [1.825, 3.203, 2.772], [6.378, 8.684, 8.494], [5.062, 6.571, 6.956], [5.517, 2.062, 2.956], [0.383, 1.456, 4.42], [2.711, 0.69, 8.97], [3.853, 8.084, 0.531], [3.323, 4.118, 6.036], [7.712, 2.46, 0.024], [1.784, 1.936, 5.287], [3.203, 1.151, 4.485], [4.5, 3.38, 5.177], [3.464, 8.463, 8.003], [7.227, 4.123, 0.457], [3.339, 5.754, 5.697], [4.988, 1.34, 1.559], [2.782, 3.53, 7.608], [0.173, 8.906, 4.508], [5.381, 4.485, 4.168], [6.475, 5.543, 4.72], [8.309, 3.491, 6.997], [7.341, 4.465, 7.948], [5.651, 7.724, 0.618], [8.128, 2.34, 4.334], [5.843, 3.935, 8.625], [2.593, 0.294, 3.038], [3.336, 5.736, 2.767], [0.06, 2.24, 8.199], [7.899, 8.766, 1.544], [6.651, 5.997, 6.417], [0.463, 4.51, 6.227], [4.697, 1.868, 4.466], [1.961, 4.811, 5.193], [1.056, 3.327, 1.295], [7.756, 1.744, 7.443], [6.5, 1.482, 4.433], [2.924, 8.601, 4.629], [8.211, 3.839, 3.385], [0.985, 0.696, 9.021], [4.147, 7.117, 5.386], [3.723, 4.838, 1.291], [0.214, 8.389, 0.693], [3.26, 4.077, 2.703], [1.728, 4.02, 9.067], [3.956, 5.07, 7.284], [1.826, 3.387, 6.129], [5.786, 6.996, 5.262], [4.994, 2.432, 9.091], [5.024, 0.006, 7.268], [0.62, 5.089, 0.932], [0.092, 2.082, 0.759], [7.943, 7.942, 8.988], [8.106, 5.283, 4.37], [8.299, 3.817, 5.224], [2.766, 3.299, 1.246], [5.549, 2.33, 5.946], [0.495, 4.303, 2.568], [0.807, 0.665, 5.879], [5.701, 4.85, 7.217], [6.05, 4.029, 5.731], [0.045, 0.776, 7.33], [0.18, 8.475, 8.154], [8.129, 4.891, 1.652], [3.556, 1.932, 0.766], [0.146, 0.646, 1.615], [6.334, 1.306, 8.538], [4.984, 7.703, 8.205], [7.238, 2.62, 5.847], [5.512, 4.092, 1.047], [6.977, 5.01, 3.152], [7.213, 2.304, 2.907], [4.468, 3.289, 3.504], [1.527, 8.176, 3.701], [4.978, 1.755, 7.429], [0.97, 3.592, 7.594], [3.519, 2.206, 8.227], [3.462, 0.437, 1.564]], "H": [[8.279, 8.353, 4.514], [5.434, 9.005, 6.182], [7.343, 5.886, 2.238], [8.819, 6.216, 4.267], [6.708, 0.33, 4.516], [3.228, 5.568, 0.516], [1.219, 7.346, 6.076], [2.683, 7.699, 7.569], [5.179, 8.395, 2.861], [0.928, 7.579, 1.143], [7.646, 8.117, 2.507], [0.855, 7.678, 7.654], [7.53, 8.45, 6.386], [2.048, 6.063, 5.642], [0.268, 5.676, 6.404], [3.39, 5.675, 8.119], [6.071, 6.744, 1.115], [3.084, 7.263, 0.833], [6.396, 7.922, 4.868], [1.208, 7.196, 3.154], [1.391, 6.138, 8.01], [1.258, 6.036, 1.216], [7.718, 6.416, 6.694], [4.897, 5.235, 0.937], [7.789, 6.622, 8.973], [2.745, 6.673, 2.413], [4.146, 8.239, 4.743], [4.42, 6.449, 3.094], [1.056, 5.492, 3.038]]}}, "structure_relaxed_by_dft": {"cubic_cell_side_angstrom": 9.143, "positions_angstrom": {"B": [[6.369, 0.12, 0.965], [3.48, 0.818, 7.331], [0.69, 5.296, 8.252], [1.512, 8.325, 5.46], [1.846, 1.823, 3.61], [2.547, 0.56, 5.957], [4.495, 5.992, 4.159], [4.951, 8.66, 1.772], [6.005, 3.723, 2.562], [8.276, 5.428, 9.053], [0.886, 0.522, 3.093], [1.995, 4.823, 3.619], [7.748, 1.299, 1.579], [7.797, 8.94, 7.449], [1.77, 3.247, 2.857], [6.356, 8.767, 8.47], [5.138, 6.629, 6.869], [5.501, 2.074, 2.941], [0.36, 1.52, 4.438], [2.707, 0.676, 8.958], [3.916, 7.97, 0.498], [3.37, 4.179, 6.074], [7.704, 2.416, 0.064], [1.793, 1.983, 5.314], [3.23, 1.181, 4.488], [4.541, 3.466, 5.166], [3.459, 8.466, 8.023], [7.124, 4.17, 0.366], [3.37, 5.82, 5.722], [5.033, 1.276, 1.542], [2.778, 3.511, 7.611], [0.188, 8.924, 4.533], [5.443, 4.649, 4.164], [6.851, 5.295, 4.887], [8.273, 3.505, 7.106], [7.298, 4.617, 7.891], [5.659, 7.657, 0.576], [8.133, 2.465, 4.308], [5.786, 4.09, 8.545], [2.609, 0.303, 3.034], [3.248, 5.709, 2.646], [0.072, 2.282, 8.223], [7.963, 8.691, 1.561], [6.815, 6.075, 6.45], [0.471, 4.528, 6.302], [4.69, 1.926, 4.471], [1.982, 4.912, 5.27], [0.997, 3.436, 1.354], [7.819, 1.759, 7.428], [6.478, 1.535, 4.457], [2.964, 8.64, 4.626], [7.901, 3.817, 2.906], [1.006, 0.672, 9.019], [4.284, 7.127, 5.277], [3.524, 4.709, 1.225], [0.273, 8.356, 0.681], [3.255, 4.034, 2.751], [1.953, 4.333, 0.124], [4.081, 5.152, 7.304], [1.834, 3.443, 6.156], [5.958, 6.896, 5.175], [4.974, 2.465, 9.136], [5.053, 0.033, 7.267], [0.508, 5.04, 0.868], [0.038, 2.072, 0.791], [7.965, 7.985, 9.0], [8.301, 5.04, 4.066], [8.1, 3.983, 5.417], [2.684, 3.178, 1.354], [5.569, 2.375, 5.977], [0.498, 4.376, 2.76], [0.808, 0.699, 5.906], [5.757, 4.968, 7.177], [6.1, 4.031, 5.79], [0.081, 0.798, 7.365], [0.188, 8.475, 8.137], [8.46, 3.731, 1.298], [3.518, 1.877, 0.801], [0.196, 0.616, 1.614], [6.283, 1.349, 8.896], [5.0, 7.728, 8.147], [7.255, 2.574, 5.861], [5.408, 3.997, 0.949], [6.818, 5.167, 3.194], [7.192, 2.217, 2.884], [4.527, 3.341, 3.512], [1.539, 8.189, 3.713], [5.02, 1.781, 7.492], [1.035, 3.637, 7.689], [3.526, 2.217, 8.26], [3.463, 0.347, 1.535]], "H": [[8.32, 8.318, 4.538], [5.431, 9.029, 6.162], [6.775, 6.133, 2.513], [8.876, 6.071, 4.134], [6.724, 0.392, 4.576], [2.769, 5.434, 0.478], [1.281, 7.359, 6.083], [2.732, 7.667, 7.54], [5.133, 8.249, 2.872], [1.007, 7.524, 1.073], [7.759, 8.005, 2.509], [0.842, 7.712, 7.576], [7.524, 8.505, 6.392], [2.134, 6.21, 5.708], [0.337, 5.726, 6.276], [3.544, 5.714, 8.179], [6.124, 6.659, 0.979], [3.177, 7.1, 0.719], [6.536, 7.821, 4.73], [1.23, 7.177, 3.212], [1.352, 6.244, 8.024], [0.68, 6.046, 1.474], [7.848, 6.592, 6.693], [4.678, 5.071, 0.697], [7.818, 6.644, 0.082], [2.575, 6.585, 2.265], [4.213, 8.32, 4.832], [4.2, 6.555, 3.024], [1.102, 5.535, 3.069]]}}, "notes_on_the_results": {"known_limit": "A later test found that the cells of amorphous B₇₆H₂₄ at 2.201 g/cm³ (a packing of 102) have partly unmixed. On average, B is 95% of the atoms in a cell's richer half and 58% in the other, where a random mix would give about 82% and 69%. The means over the cells may therefore depend on their size, and needn't be a uniform film's. "}, "run_times": ["melt and quenches on learned NEPs in LAMMPS, and an anneal on PET-MAD-S 1.6, 6 runs (120 to 122 atoms): 4,497 to 4,666 s each on 4 vCPUs (Intel Xeon).", "r²SCAN+rVV10 relaxation in VASP, 6 runs (120 to 122 atoms): 427 to 1,267 s each on 16 vCPUs (AMD EPYC, Intel Xeon).", "r²SCAN response to a field in VASP, 4 runs (120 to 122 atoms): 647 to 937 s each on 16 vCPUs (AMD EPYC).", "r²SCAN+rVV10 force constants in VASP, 2 runs (120 atoms): 466 to 569 s each on 16 vCPUs (AMD EPYC).", "r²SCAN+rVV10 elastic constants in VASP, 6 runs (120 to 122 atoms): 604 to 1,191 s each on 16 vCPUs (AMD EPYC, Intel Xeon).", "HSE06 levels in VASP, 4 runs (120 to 122 atoms): 41 to 96 s each on 16 vCPUs (AMD EPYC, Intel Xeon).", "r²SCAN optical spectrum in VASP, 4 runs (120 to 122 atoms): 112 to 148 s each on 16 vCPUs (AMD EPYC, Intel Xeon).", "a step, with no result: 4,518 s on 16 vCPUs (AMD EPYC).", "r²SCAN+rVV10 force constants in VASP, with no result: 525 s on 16 vCPUs (AMD EPYC)."]}